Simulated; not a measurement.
{"formula": "LiAlSeS", "space_group": "Cc", "property": "orbital make-up of the electronic states", "method": {"name": "r²SCAN, with Löwdin's projections of the states", "program": "our DFT code", "known_error": "In our tests on 61 crystals, our DFT code and VASP agreed within 0.05 eV on a centre and 1 point on a share nine times in ten, but another choice of orbitals often changes a share by 10 to 60% of itself, and typically moves a centre by 0.1 eV, or by 0.3 for an early metal's d and 0.7 for a metal's p."}, "notes": ["Our DFT code projects the states on free atoms' orbitals, made orthogonal by Löwdin's method, and our own script averages over energy, so counts and shares are approximate.", "A shell's centre is the mean energy of the middle 80% of its filled states, over all its element's atoms, and its marks are the means around their 10% and 90% points. Its count includes its share of the bonds, so a formally empty shell has one too.", "Energies are from the valence-band top, and states are counted down to −17 eV. A shell may have gaps between its marks, so its centre is a mean and needn't be a level. Weight in a distant band can pull a mark far out, and the centre too.", "The shares of the highest filled and the lowest empty state are means over any states that are degenerate with them. Those within 0.3 eV can differ, since a flatter band nearby can outweigh that state.", "The rest of the states lies in shells that aren't named, such as most elements' outer s, or in no orbital, as between the atoms. Most metals' empty p shells aren't projected on, so their neighbours' counts and shares take in part of that weight.", "These states are calculated without spin–orbit coupling, which would split Se 4p.", "The remaining notes are on the crystal's structure and ground state.", "The gap in r²SCAN is typically 20 to 30% too narrow, by our tests."], "values": {"filled_shells": {"Al 3p": {"electrons_per_atom": 1.6, "centre_eV": null, "lower_mark_eV": null, "upper_mark_eV": -1.4}, "Se 4p": {"electrons_per_atom": 4.9, "centre_eV": -1.41, "lower_mark_eV": -3.7, "upper_mark_eV": -0.2}, "S 3p": {"electrons_per_atom": 4.9, "centre_eV": -1.98, "lower_mark_eV": -4.3, "upper_mark_eV": -0.6}}, "shares_within_0.3_eV_of_the_valence_band_top_percent": {"Se 4p": 76, "S 3p": 19, "Al 3p": 2, "the rest": 3}, "shares_within_0.3_eV_of_the_conduction_band_bottom_percent": {"Al 3p": 52, "Se 4p": 5, "S 3p": 4, "the rest": 39}, "shares_of_the_highest_filled_state_percent": {"Se 4p": 87, "S 3p": 10, "Al 3p": 1, "the rest": 2}, "shares_of_the_lowest_empty_state_percent": {"Al 3p": 53, "Se 4p": 5, "S 3p": 4, "the rest": 38}}, "structure": {"cell": {"a": 8.087, "b": 8.093, "c": 6.558, "beta": 126.96}, "sites": [["Li", "4a", 0, 0.1357, 0], ["Al", "4a", 0.0166, 0.3809, 0.4999], ["Se", "4a", 0.1483, 0.1345, 0.7496], ["S", "4a", 0.1234, 0.391, 0.2502]], "relaxed_in": "r²SCAN", "starting_structure": "a calculated one, made by putting other elements into a structure from the Materials Project or the Crystallography Open Database and relaxing it with the learned potential PET-OMat"}, "ground_state": {"method": "r²SCAN", "program": "our DFT code", "energy_above_hull_meV_per_atom": 5, "magnetic_order": "none"}, "notes_on_the_results": {"notes": ["Part of Al 3p lies far down, among the s bands, which pull its lower mark down to −12.0 eV, and can pull its centre too, which comes out at −5.41 eV, so neither is given as a value."]}, "run_times": {"this_property": ["Our DFT code, r²SCAN single point with density of states (8 atoms, 5×5×5 k-mesh, 11×11×11 k-mesh for the density of states): 34 s on 16 vCPUs (Intel Xeon)."]}}